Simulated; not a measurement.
{"formula": "Fe4O5", "space_group": "Cmcm", "property": "altermagnetism and spin splitting", "method": {"name": "r²SCAN+U (U = 2.5 eV on Fe)", "program": "dft", "known_error": "Its classing of a given order agreed with a second analysis for all 137 antiferromagnets in our tests, so it is as sure as the calculated order and structure."}, "notes": ["These values belong to the calculated collinear order, which may well not be the real one, and another order would have others.", "The remaining notes are on the crystal's structure and ground state.", "In our tests on oxides, the gap in r²SCAN with a U missed measured ones by 0.5 eV on average, and was about as often too wide as too narrow.", "r²SCAN+U can choose the wrong magnetic order, or give one to a crystal that really has none."], "caution": "The crystal's structure or ground state is in some doubt; see the notes after the results.", "structure": {"cell": {"a": 2.885, "b": 9.946, "c": 12.592}, "sites": [["Fe", "4a", 0, 0, 0], ["Fe", "4c", 0, 0.4944, 0.25], ["Fe", "8f", 0, 0.2625, 0.6156], ["O", "4c", 0, 0.8458, 0.25], ["O", "8f", 0, 0.0794, 0.1484], ["O", "8f", 0, 0.3654, 0.0358]], "relaxed_in": "r²SCAN+U (U = 2.5 eV on Fe)", "starting_structure": "a measured one from the Crystallography Open Database"}, "values": {"is_altermagnet": false, "largest_spin_moment_within_a_sphere_μB": 3.96}, "ground_state": {"method": "r²SCAN+U", "program": "dft", "energy_above_hull_meV_per_atom": 68, "magnetic_order": "antiferromagnetic", "kind_of_order_is_decided_in_this_method": false}, "notes_on_the_results": {"notes": ["In the calculated order, spins are opposed in all of the Fe1–Fe1 pairs at 2.89 Å and in all of the Fe2–Fe2 pairs at 2.89 Å. An element's sites are numbered as they come in the structure. The real crystal's pattern can be another.", "It isn't an altermagnet, since a translation takes one spin's atoms to the other's, which makes the two spins' bands the same at every k-point. Of the orders that were searched, the best altermagnet lies 1.6 meV per Fe higher. That compares the best order of each sort on the structure and k-points of the search's rougher runs, and so leaves out what each gains by relaxing.", "The remaining notes are on the crystal's structure and ground state.", "An atom of Fe has a shortest bond of 2.03 Å, against 2.20 in the starting structure.", "The lowest calculated mixture of competing phases rests on the fitted energy of Fe, with which that metal's compounds are usually off by 0.1 eV for each of its atoms, and seldom by over 0.3. Alloys and other metal-rich compounds of Fe are left out in r²SCAN+U, and one of them might lower the mixture.", "The magnetic order is undecided, since the lowest states are too close to rank with confidence.", "In its magnetic order, a distortion shifts atoms by up to 0.03 Å, which is averaged out in the structure that is given."]}}